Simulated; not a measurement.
{"guest": "S", "face": "Mo(321)", "about": "S on the face and between the atoms under it. That bears on whether it gathers at the face of a growing film of Mo, or is buried in it. The face was cut from the crystal with a = 3.15 Å. It has narrow (110) terraces, between close-packed steps.", "coverage": "1 S atom in the cell, or 1.8 on each nm²", "method": "Plane-wave PAW DFT in VASP 6.6.1, with its usual datasets at 450 eV. rev-vdW-DF2 made the structures, from the proposals of the learned potential PET-MAD. RPBE, BEEF-vdW and r²SCAN+rVV10 are single points on those, with all lengths scaled to each one's own lattice. The face is an ideal one, in a small cell with no other defect, and energies are electronic unless they say otherwise. The slab is Mo39, 9.9 Å thick with its lowest 12 atoms held, in a cell of 0.56 nm² by 23.6 Å. Its k-mesh is 3×3 for structures and 4×5 shifted for energies, which are extrapolated from a Gaussian smearing of 0.2 eV, and have a dipole correction. The slab's runs have no spin, and each state was tested for a magnet from one start in rev-vdW-DF2. Against rev-vdW-DF2's, lengths are +0.9% in RPBE, +0.6% in BEEF-vdW, +0.0% in r²SCAN+rVV10. A depth is measured from the surface that a ball of radius 4 Å traces as it rolls over the film's nuclei. An atom is on the face where that is negative, shallow down to 2.15 Å, and deep from there to 4.3 Å.", "search": "PET-MAD relaxed 224 starts of the atom, on the face and under it, and found 14 minima that leave the other atoms on their sites. DFT relaxed the lowest few of each zone, and also started in up to three shallow holes where PET-MAD has no minimum. A zone's state is the lowest that ended there. Any structure in which whole planes of the film had slid was set aside, even if lower, since these values are for the unfaulted film. PET-MAD then tried 96 bands between near minima, and 48 pushes of the atom. A top is the highest saddle that DFT converged on the lowest route that was found between two states, and was followed down on both sides. A route may begin at any site on the face whose depth is less than −0.8 Å, since moves along the face are taken to be easier. A lower state or route may exist, and a hop this near the face needn't have the bulk's barrier. Last, as a test, each buried state with a film atom over 0.6 Å off its clean site was shaken at random, by about 0.08 Å an atom, and relaxed again. One such shake can miss an unstable state.", "known_errors": ["Our check against measurements, mostly quoted ones, had only lone atoms in pure metals, with no halogen and only two on a lattice site. It added the interstitials' zero-point energies. For the deepest H's energy against the enthalpy of solution in the bulk, in 14 cases (H), rev-vdW-DF2 was off by a mean 0.11 eV (24% of their mean size), and by 21% in the changes between them, which met our mark. The first figure is 42% in RPBE, 52% in BEEF-vdW and 23% in r²SCAN+rVV10. For the face's state against the deepest, beside the enthalpy of segregation, in 15 cases (C, S, Si and H), rev-vdW-DF2 was off by a mean 0.29 eV (23% of their mean size), and by 56% in the changes between them, which missed our mark. The first figure is 25% in RPBE, 25% in BEEF-vdW and 30% in r²SCAN+rVV10. Those on a lattice site were off by 0.70 eV (50%) and 0.75 eV (79%), against measurements that we had marked beforehand as weak.", "For the barriers against measured ones, most of which are of diffusion in the bulk and were set beside the inner hop's, in 15 cases (C, H, N and O), rev-vdW-DF2 was off by a mean 0.24 eV (18% of their mean size), and by 34% in the changes between them, which missed our mark. The first figure is 17% in RPBE, 19% in BEEF-vdW and 19% in r²SCAN+rVV10.", "In random samples, the differences between a case's states and tops moved by a mean 0.01 eV (1% of their mean size) and at most 0.10 eV, in 174 cases, with two more k-points each way in rev-vdW-DF2. Lone atoms' formation energies then moved by a mean 0.01 eV (1% of their mean size) and at most 0.14 eV, in 171 cases. The Bader charges' grid wasn't tested.", "Our DFT code, a second code with its own datasets, differed on the energies between states and tops by a mean 0.02 eV (1% of their mean size) and at most 0.14 eV, in 122 cases, and in r²SCAN+rVV10 by a mean 0.02 eV (1% of their mean size) and at most 0.15 eV, in 122 cases. It didn't repeat the formation energies.", "On lattice sites, a larger slab moved those differences in rev-vdW-DF2 by a mean 0.11 eV (13% of their mean size) and at most 0.53 eV, in 18 cases, and the formation energies by a mean 0.09 eV (5% of their mean size) and at most 0.59 eV, in 20 cases.", "Between the atoms, a larger slab moved those differences in rev-vdW-DF2 by a mean 0.08 eV (4% of their mean size) and at most 0.37 eV, in 9 cases, and the formation energies by a mean 0.05 eV (4% of their mean size) and at most 0.20 eV, in 9 cases.", "With three times the starts, on the same potential, 1 of 119 states and 1 of 15 tops were new or over 0.05 eV lower."], "states": {"on the face": {"formation_energy_eV": {"from": "H2S less H2, in the gas", "rev-vdW-DF2": -2.96, "RPBE": -2.38, "BEEF-vdW": -2.74, "r²SCAN+rVV10": -3.06, "range": "0.68 eV, 24% of their mean size", "signs": "agree"}, "in_rev-vdW-DF2": {"depth_Å": -1.74, "height_over_the_clean_face's_outermost_atoms_Å": 0.61, "nearest_neighbours_Å": {"Mo": [2.45, 2.5, 2.52, 2.57]}, "bader_charge_e": -0.87, "largest_move_of_a_film_atom_Å": 0.08, "strain_energy_of_the_film_without_its_guests_on_the_structures_mesh_eV": 0.11, "wavenumbers_cm-1": "150 243 273", "it_and_its_neighbours_Å": "S 0.00 0.00 0.61; Mo 0.50 2.02 -0.68; Mo 0.55 -2.36 0.00; Mo -1.31 -0.41 -1.50; Mo 1.49 -0.40 -1.44"}}, "shallow": "No minimum was found that leaves the other atoms on their sites. DFT's starts there ended 1 on the face and 3 with one of the film's atoms moved by over 1.5 Å. The lowest structure at that depth, with one of the film's atoms moved by over 1.5 Å, lies +3.76 eV from the state on the face, in rev-vdW-DF2 on the structures' mesh.", "deep": {"formation_energy_eV": {"from": "H2S less H2, in the gas", "rev-vdW-DF2": 3.42, "RPBE": 3.87, "BEEF-vdW": 3.59, "r²SCAN+rVV10": 3.71, "range": "0.45 eV, 12% of their mean size", "signs": "agree"}, "energy_over_that_on_the_face_eV": {"rev-vdW-DF2": 6.38, "RPBE": 6.24, "BEEF-vdW": 6.33, "r²SCAN+rVV10": 6.77, "range": "0.53 eV, 8% of their mean size", "signs": "agree"}, "in_rev-vdW-DF2": {"depth_Å": 4.18, "height_over_the_clean_face's_outermost_atoms_Å": -5.1, "nearest_neighbours_Å": {"Mo": [2.16, 2.19, 2.3, 2.31, 2.32, 2.36]}, "bader_charge_e": -1.09, "largest_move_of_a_film_atom_Å": 0.87, "strain_energy_of_the_film_without_its_guests_on_the_structures_mesh_eV": 3.72, "wavenumbers_cm-1": "334 353 558", "it_and_its_neighbours_Å": "S 0.00 0.00 -5.10; Mo -1.00 0.36 -3.23; Mo 1.28 -0.39 -6.83; Mo 0.14 2.24 -5.62; Mo -1.71 -0.33 -6.61; Mo 0.12 -2.29 -4.74; Mo 1.96 0.25 -3.82"}}}, "barriers": {"rates": "By transition-state theory for one atom, at kT/h over the highest in free energy of the top and the two states, with no tunnelling or count of equivalent paths. Only that atom vibrates, harmonically and as in rev-vdW-DF2, with modes under 50 cm⁻¹ raised to that. At a top it has the two modes across its own motion.", "°C": [200, 300, 400], "from the face to the deep state": {"route": "PET-MAD's route has 7 saddles, of which DFT tried the highest 4. DFT tried the tops of 3 routes.", "inward": {"barrier_eV": {"rev-vdW-DF2": 6.57, "RPBE": 6.54, "BEEF-vdW": 6.72, "r²SCAN+rVV10": 7.2, "range": "0.66 eV, 10% of their mean size"}, "rev-vdW-DF2_zero_point_change_to_the_top_eV": 0.0, "rev-vdW-DF2_prefactor_at_300_°C_per_s": "2.9e+12", "log10_rate_constant_per_s": {"rev-vdW-DF2": [-57.6, -45.4, -36.8], "RPBE": [-57.3, -45.1, -36.6], "BEEF-vdW": [-59.2, -46.7, -37.9], "r²SCAN+rVV10": [-64.2, -50.8, -41.4], "range": [6.9, 5.7, 4.8]}}, "outward": {"no_single_barrier_or_rate": "In rev-vdW-DF2 on the structures' mesh, the route passes a minimum 0.46 eV under this state, at a depth of 2.1 Å, from which it has to climb 0.70 eV. That minimum would hold the atom, and the top's height wouldn't give the time that this way takes.", "top_over_this_state_eV": {"rev-vdW-DF2": 0.19, "RPBE": 0.3, "BEEF-vdW": 0.4, "r²SCAN+rVV10": 0.42, "range": "0.23 eV, 70% of their mean size"}}, "top_in_rev-vdW-DF2": {"depth_Å": 1.45, "height_over_the_clean_face's_outermost_atoms_Å": -1.98, "nearest_neighbours_Å": {"Mo": [2.24, 2.31, 2.45, 2.56, 2.57, 2.59, 2.67]}, "bader_charge_e": -1.04, "largest_move_of_a_film_atom_Å": 1.99, "strain_energy_of_the_film_without_its_guests_on_the_structures_mesh_eV": 6.35, "wavenumbers_cm-1": "228 458", "it_and_its_neighbours_Å": "S 0.00 0.00 -1.98; Mo 0.63 -0.04 0.17; Mo -0.65 -0.75 -4.07; Mo 1.15 1.77 -3.23; Mo -2.48 -0.32 -1.46; Mo -0.68 2.14 -0.73; Mo 2.56 -0.37 -2.11; Mo -1.59 1.76 -3.21"}, "minima_on_its_two_sides_in_rev-vdW-DF2": {"outer": {"is": "with one of the film's atoms moved by over 1.5 Å", "depth_Å": 1.26, "eV_against_the_top_on_the_structures_mesh": -2.88}, "inner": {"is": "with one of the film's atoms moved by over 1.5 Å", "depth_Å": 2.09, "eV_against_the_top_on_the_structures_mesh": -0.7}}}}, "doubts": ["Some of these results are doubtful; see the notes after them."], "notes_on_the_results": {"doubts": ["The deep state isn't the lowest that was found. A structure with one of the film's atoms moved by over 1.5 Å lies 1.28 eV lower, in rev-vdW-DF2 on the structures' mesh, and such structures weren't sought for themselves.", "The top before the deep state is mainly a motion of other atoms than the one that goes in, so its prefactors are rough."]}, "run_times": ["rev-vdW-DF2 single points on a crystal at several volumes in VASP (1 atoms): 353 s on 16 vCPUs (AMD EPYC).", "RPBE single points on a crystal at several volumes in VASP (1 atoms): 25 s on 16 vCPUs (AMD EPYC).", "BEEF-vdW single points on a crystal at several volumes in VASP (1 atoms): 420 s on 16 vCPUs (AMD EPYC).", "r²SCAN+rVV10 single points on a crystal at several volumes in VASP (1 atoms): 94 s on 16 vCPUs (AMD EPYC).", "a search with the learned potential PET-MAD, 5 runs (39 to 40 atoms): 18 to 3,029 s each on 16 vCPUs (AMD EPYC).", "rev-vdW-DF2 relaxation of a slab in VASP, with the learned potential PET-MAD choosing the steps, 14 runs (39 to 40 atoms): 485 to 3,739 s each on 16 vCPUs (AMD EPYC, Intel Xeon).", "rev-vdW-DF2 single point on a slab in VASP, with Bader's charges by critic2, 5 runs (39 to 40 atoms): 517 to 765 s each on 16 vCPUs (AMD EPYC, Intel Xeon).", "RPBE, BEEF-vdW and r²SCAN+rVV10 single points on a slab in VASP, 4 runs (39 to 40 atoms): 2,344 to 3,189 s each on 16 vCPUs (AMD EPYC).", "rev-vdW-DF2 test for spin in VASP (39 atoms): 1,044 s on 16 vCPUs (AMD EPYC).", "rev-vdW-DF2 test for spin, force constants of a guest, and single point without it in VASP, 3 runs (40 atoms): 1,949 to 2,966 s each on 16 vCPUs (AMD EPYC, Intel Xeon).", "rev-vdW-DF2 search for a saddle in VASP, with the learned potential PET-MAD choosing the steps, 6 runs (40 atoms): 1,074 to 2,737 s each on 16 vCPUs (AMD EPYC, Intel Xeon).", "rev-vdW-DF2 band between two minima in VASP, with the learned potential PET-MAD choosing the steps (40 atoms): 2,203 s on 32 vCPUs (AMD EPYC).", "rev-vdW-DF2 relaxations from a saddle's two sides in VASP, with the learned potential PET-MAD choosing the steps (40 atoms): 3,711 s on 16 vCPUs (AMD EPYC).", "rev-vdW-DF2 relaxation of a molecule, and its single points in four functionals, in VASP, 2 runs (2 to 3 atoms): 132 to 206 s each on 16 vCPUs (AMD EPYC)."]}